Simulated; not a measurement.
{"formula": "Na4Y3BiO8", "space_group": "R-3m", "property": "spin–orbit splittings at the band edges", "method": {"name": "r²SCAN with spin–orbit coupling", "program": "dft", "known_error": "In our tests on 11 semiconductors with no atom heavier than tellurium, r²SCAN's split-off energies were typically 5% under the measured ones (in Carrier and Wei, arXiv:cond-mat/0403409), while its gaps are usually too narrow, and its spin splittings have had only one test against measurement (Sakano et al., arXiv:1205.3005)."}, "notes": ["The bands, and so the gap, were made self-consistent with spin–orbit coupling, with no atom moved.", "The crystal has an inversion, which with time reversal keeps every level twofold, so no band's spins are split.", "Coordinates of k are in the reciprocal axes of the conventional cell.", "The remaining notes are on the crystal's structure and ground state.", "With spin–orbit coupling a gap in r²SCAN is usually too narrow, so it needn't be nearer the real one than the gap without."], "values": {"r²SCAN_gap_without_the_coupling_eV": 3.63, "r²SCAN_gap_with_the_coupling_eV": 3.15, "valence_top_at": "near k = (0.36, 0.36, 0)", "conduction_bottom_at": "near k = (0, 0, 0.5)", "valence_spin_splitting_meV": 0, "valence_spin_splitting_coefficient_α_eV_Å": 0, "conduction_spin_splitting_meV": 0, "conduction_spin_splitting_coefficient_α_eV_Å": 0}, "structure": {"cell": {"a": 6.864, "c": 16.566}, "sites": [["Na", "3a", 0, 0, 0], ["Na", "9e", 0.5, 0, 0], ["Y", "9d", 0.5, 0, 0.5], ["Bi", "3b", 0, 0, 0.5], ["O", "6c", 0, 0, 0.2371], ["O", "18h", 0.1608, 0.8392, 0.0937]], "relaxed_in": "r²SCAN", "starting_structure": "a calculated one from the Alexandria database"}, "ground_state": {"method": "r²SCAN", "program": "dft", "energy_above_hull_meV_per_atom": 29, "magnetic_order": "none"}, "notes_on_the_results": {"notes": ["Without the coupling, neither edge is a threefold level that lies clear of the other bands, so no split-off energy is given.", "The remaining notes are on the crystal's structure and ground state.", "Without spin–orbit coupling, a wide gap in r²SCAN of an oxide of Bi is typically within about 10% of the measured edge of absorption."]}, "run_times": {"this_property": ["r²SCAN+SOC single point with band energies (16 atoms, 50 k-points, with a search for the band edges over many further k-points): 11 s on 16 vCPUs (Intel Xeon)."]}}